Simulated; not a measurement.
{"formula": "Sr2NiPd4Sb3", "space_group": "P-4m2", "property": "magnetic moments under pressure", "method": {"name": "r²SCAN, from cells of slightly less and more volume with the shape and atoms relaxed, at 0 K", "program": "dft", "known_error": "In our tests of r²SCAN on three strongly magnetic metals, the net moment's fall with pressure was within 12% of the measured one in two of them, but three times too small in YFe₂, and in 29 crystals whose d ln m/d ln V was 1 or more, another meta-GGA found no magnetic order in half, and typically differed by a factor of two in the rest."}, "notes": ["The values leave out spin–orbit coupling.", "The remaining notes are on the crystal's structure and ground state.", "r²SCAN can give a metal moments that are too large, or that the real one lacks, and can choose the wrong order."], "caution": "The crystal's structure or ground state is in some doubt; see the notes after the results.", "values": {"log_moment_slope_with_log_volume": 1.1, "hydrostatic_bulk_modulus_GPa": 85.5}, "structure": {"cell": {"a": 4.567, "c": 10.569}, "sites": [["Sr", "2g", 0, 0.5, 0.2452], ["Ni", "1a", 0, 0, 0], ["Pd", "1c", 0.5, 0.5, 0.5], ["Pd", "1d", 0, 0, 0.5], ["Pd", "2g", 0, 0.5, 0.8822], ["Sb", "1b", 0.5, 0.5, 0], ["Sb", "2g", 0, 0.5, 0.6328]], "relaxed_in": "r²SCAN", "starting_structure": "a calculated one from the Alexandria database"}, "ground_state": {"method": "r²SCAN", "program": "dft", "energy_above_hull_meV_per_atom": 75, "magnetic_order": "antiferromagnetic", "kind_of_order_is_decided_in_this_method": false}, "notes_on_the_results": {"notes": ["With 2% less and more volume (steps of 0.02 in ln V), and the shape and atoms relaxed, in the same magnetic order, the pressure changes by +1.79 and −1.63 GPa, which is a bulk modulus of 85.5 GPa. Each 1% of volume changes a by 0.41% and c by 0.18%.", "The integral of the spin density's size, which is 0.12 μB per atom, changes by −2.39% when squeezed and by +2.00% when stretched, so d ln m/d ln V is 1.10.", "The remaining notes are on the crystal's structure and ground state.", "The magnetic order is undecided, since the lowest states are too close to rank with confidence."]}, "run_times": {"this_property": ["r²SCAN relaxation in a fixed cell, 8 runs (40 atoms, 96 k-points, spin-polarised): from 3.0 min (2 steps) to 16 min (4 steps) on 16 vCPUs, summing to 66 min."]}}